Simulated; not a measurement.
{"material": "amorphous SiO₂/largely crystalline HfO₂ with an oxide layer of Ac, at 10.9×10¹⁴ cations/cm²", "family": "thinner and thicker dipole layers between amorphous silica and largely crystalline hafnia", "design": {"dopant": "Ac", "codopant": null, "share": 50, "cations": 12}, "added_cations_1e14_per_cm2": {"Ac": 10.88}, "method": "Learned potentials made this structure. NEP89 quenched the two films, and PET-MAD relaxed them, and then, with every mass set to 25 u, melted the middle of the stack at 5000 K, held it at 3200 K for 4.5 ps, cooled it to 1400 K in 9 ps and then to 100 K, and relaxed it. r²SCAN at 500 eV (PAW, Γ point, dipole correction) then relaxed it for up to 12 steps, towards 0.12 eV/Å. Atoms tagged 0 stayed where the potentials put them, and those tagged 2 moved as one body. The undoped stacks' and crystalline oxides' values were calculated beforehand in the DFT code, with the same PAW files. A threshold shift is the vacuum step of a blank, which is the same stack with a layer of HfO₂, less this stack's. The blank's layer has as many cations as this one. What HSE06 adds to the blank is taken from a blank with eight. No cell was tested for whether bonds still join the silica to the hafnia.", "check_against_measurements": "At this dose the method failed its check. With La, Al and Y, mean shifts from the blank were 0.37 V off, where predicting no shift gives 0.29, though the three came out in the measured order. From the stack with no layer, which wasn't the check's zero, they were 0.20 V off. The measured values were interpolated or scaled from other doses, and the other elements and quantities are unchecked at this one. No measured shift was compared for Ac.", "limits": "There is no silicon channel, gate metal or fixed charge, and the layer was put at the interface by hand. The potentials have no explicit long-range electrostatics. PET-MAD's energies favour large dipoles more than r²SCAN's do, so it probably exaggerates differences between layers. The slab's free faces can set its gap. The melt's height is fixed by an assumed volume for each oxide, which the added thickness mostly repeats.", "note": "This is one small glass. Its step scatters from glass to glass by 0.6 to 1.2 V, depending on the layer, so only the mean of many is a prediction. A state's shares are as the DFT code divides it among the atoms, and another division would give other shares.", "zero_of_the_shifts": "The blank only adds HfO₂ to HfO₂, which should shift nothing, yet its vacuum step lies 0.41 ± 0.05 V from that of the stack with no layer, for an unknown cause. So the zero of these shifts is unsure by about that much, and those from the blank were mostly more negative than the measured ones.", "threshold_shift_of_all_cells_V": {"mean": -0.761, "standard_error": 0.081, "cells": 127, "mean_from_the_stack_with_no_layer": -0.349}, "r2SCAN": {"vacuum_step_hafnia_less_silica_eV": -2.85, "slab_gap_eV": 3.078, "highest_filled_state_shares": {"Si": 0.02, "O": 0.91, "Hf": 0.0, "Ac": 0.06}, "lowest_empty_state_shares": {"Si": 0.0, "O": 0.39, "Hf": 0.61, "Ac": 0.0}, "threshold_shift_V": 1.346, "largest_force_left_eV_per_angstrom": 0.094, "dopants": {"Ac": {"effective_coordination_number": 5.99, "oxygen_bond_angstrom": 2.543, "share_of_its_oxygens_on_Si": 0.46, "share_of_its_oxygens_on_Hf": 0.38}}, "Si_O_Si_bridges": 40, "oxygens_on_one_Si": 16, "O_O_bonds": 0}, "structure_from_the_learned_potentials": {"cell_angstrom": [10.5, 10.5, 31.0], "elements": "Si O Si O O O O O O Si O O Si O O O Si O O O Si O O O Si O O O O O Si O Si Si Si Si Si Si O O O O O Si Si O O O Si O O Si O Si Si O O Si O Si O O O O Si O O O O O Si O O Hf O O O O O O O O Hf Hf O Hf O O Hf O O O O O O O O O Hf Hf Hf Hf Hf Hf Hf O Hf O O O O O Hf Hf Hf Hf O O O Hf O O O Hf O O O Hf O O O O O Hf Hf O O O O Hf O Hf O O O O O Ac O Ac Ac O O O O Ac O O O Ac O Ac O Ac O O Ac Ac O O Ac Ac O Ac", "tags": "001010011000010001111111000001010000111000110110110101100110010001101110211221221112112121212112221212111221111211212211222211222212122112121221111111111111111111111111111111", "positions_angstrom": [[4.132, 8.754, 5.722], [2.688, 8.373, 5.02], [8.167, 9.66, 12.649], [7.721, 10.191, 6.083], [3.801, 2.711, 10.052], [3.812, 10.216, 6.33], [1.936, 1.716, 5.84], [6.202, 1.836, 10.126], [3.593, 8.016, 9.38], [5.612, 3.394, 6.434], [0.353, 2.418, 7.93], [10.269, 0.332, 6.436], [8.254, 7.881, 8.257], [0.999, 3.986, 11.927], [8.756, 3.938, 7.692], [3.432, 5.638, 8.14], [9.342, 2.672, 8.524], [3.758, 8.429, 11.936], [1.206, 7.545, 13.707], [5.628, 4.472, 10.392], [3.947, 9.126, 10.493], [5.528, 9.675, 10.35], [7.685, 0.266, 11.555], [1.582, 6.379, 9.909], [0.407, 1.832, 6.392], [3.043, 1.366, 8.11], [9.001, 9.326, 8.24], [4.945, 4.82, 6.01], [0.233, 7.231, 5.342], [7.454, 10.038, 14.05], [9.237, 6.753, 5.78], [3.216, 6.64, 20.13], [8.638, 3.799, 6.066], [2.546, 6.866, 8.765], [3.883, 5.871, 6.585], [1.753, 7.31, 5.867], [10.192, 7.936, 13.403], [4.45, 1.11, 13.79], [3.12, 0.027, 10.342], [9.83, 2.774, 5.565], [2.514, 5.866, 5.69], [5.71, 3.415, 8.038], [1.354, 1.847, 10.4], [8.877, 6.927, 18.613], [7.04, 8.724, 5.864], [5.3, 0.703, 12.435], [9.514, 2.972, 10.108], [8.46, 1.379, 8.046], [5.31, 3.108, 9.582], [9.304, 7.74, 14.747], [4.424, 7.41, 6.61], [8.229, 7.035, 11.371], [5.634, 8.903, 5.06], [6.019, 4.915, 11.895], [0.233, 2.738, 11.209], [9.16, 6.843, 7.403], [8.917, 5.226, 5.352], [2.772, 1.48, 9.705], [8.157, 7.36, 9.8], [3.354, 1.25, 6.541], [6.888, 8.104, 7.386], [9.683, 6.977, 12.115], [7.098, 3.296, 5.769], [4.581, 2.198, 6.03], [8.854, 0.055, 7.196], [8.419, 5.352, 18.532], [2.426, 4.95, 14.397], [1.863, 7.658, 7.487], [0.799, 1.551, 18.666], [9.759, 9.443, 12.821], [6.128, 0.513, 11.038], [8.114, 7.74, 5.117], [9.224, 1.58, 25.926], [6.503, 1.345, 19.622], [7.66, 1.196, 17.994], [6.415, 1.577, 25.976], [9.225, 5.082, 25.923], [5.36, 1.614, 21.463], [1.485, 3.328, 24.164], [3.981, 8.578, 25.927], [8.064, 8.562, 22.358], [5.443, 9.979, 19.891], [6.791, 8.685, 20.719], [0.02, 10.327, 25.552], [4.934, 1.954, 18.548], [4.285, 3.23, 21.948], [3.976, 1.585, 25.922], [5.767, 9.346, 16.477], [7.853, 1.579, 24.453], [7.989, 10.319, 20.324], [4.016, 6.828, 23.967], [3.87, 5.358, 16.883], [9.231, 8.58, 25.926], [7.752, 3.112, 20.243], [2.734, 0.067, 20.235], [3.972, 5.082, 25.927], [6.414, 5.078, 25.977], [4.01, 3.335, 23.967], [3.744, 3.731, 18.144], [5.27, 6.829, 25.552], [6.878, 5.03, 20.158], [2.604, 5.08, 24.451], [9.182, 3.174, 21.804], [9.548, 7.076, 21.919], [4.296, 6.86, 21.823], [6.736, 3.329, 24.163], [0.022, 6.829, 25.548], [5.403, 8.652, 22.126], [10.497, 8.856, 21.548], [2.979, 8.402, 17.524], [2.929, 5.072, 22.266], [9.262, 3.328, 23.969], [1.846, 5.037, 20.439], [1.584, 1.757, 20.419], [7.852, 5.079, 24.452], [4.089, 10.322, 21.757], [9.264, 10.327, 23.968], [1.166, 5.079, 25.974], [0.014, 1.356, 21.597], [9.237, 10.381, 21.91], [1.165, 1.578, 25.98], [6.422, 8.58, 25.978], [6.739, 10.328, 24.16], [5.265, 3.329, 25.55], [7.389, 3.745, 15.571], [2.944, 8.519, 22.157], [6.74, 6.83, 24.166], [5.272, 10.327, 25.551], [1.489, 10.329, 24.164], [4.015, 10.326, 23.97], [8.091, 1.587, 22.4], [9.265, 6.83, 23.966], [3.109, 3.261, 20.227], [2.608, 8.58, 24.453], [2.601, 1.579, 24.453], [2.884, 1.597, 22.323], [0.509, 6.412, 20.824], [1.491, 6.831, 24.158], [8.439, 5.131, 22.019], [0.016, 3.328, 25.553], [1.899, 4.726, 18.466], [7.857, 8.579, 24.454], [1.172, 8.577, 25.976], [5.889, 6.942, 20.227], [7.782, 7.726, 17.704], [6.295, 3.661, 12.85], [10.398, 4.502, 15.913], [8.071, 9.904, 16.451], [7.439, 5.718, 11.798], [9.51, 2.844, 17.614], [1.64, 8.463, 19.669], [5.508, 4.841, 21.683], [3.39, 2.289, 13.553], [4.874, 5.814, 12.63], [3.196, 2.703, 16.553], [2.326, 6.033, 12.066], [9.485, 1.509, 15.661], [10.054, 2.07, 12.545], [10.356, 7.29, 18.116], [3.972, 0.308, 16.926], [0.393, 3.638, 20.784], [8.175, 5.839, 15.709], [5.567, 4.607, 18.804], [1.176, 2.87, 14.294], [5.527, 1.645, 14.901], [3.808, 10.265, 14.447], [5.254, 8.333, 13.806], [7.869, 2.165, 13.878], [5.921, 6.597, 15.368], [8.464, 7.311, 20.17], [1.588, 6.211, 16.264], [5.084, 7.231, 17.704], [7.447, 8.244, 12.205], [4.763, 4.18, 14.845]]}, "structure_after_r2SCAN": {"cell_angstrom": [10.5, 10.5, 31.0], "elements": "Si O Si O O O O O O Si O O Si O O O Si O O O Si O O O Si O O O O O Si O Si Si Si Si Si Si O O O O O Si Si O O O Si O O Si O Si Si O O Si O Si O O O O Si O O O O O Si O O Hf O O O O O O O O Hf Hf O Hf O O Hf O O O O O O O O O Hf Hf Hf Hf Hf Hf Hf O Hf O O O O O Hf Hf Hf Hf O O O Hf O O O Hf O O O Hf O O O O O Hf Hf O O O O Hf O Hf O O O O O Ac O Ac Ac O O O O Ac O O O Ac O Ac O Ac O O Ac Ac O O Ac Ac O Ac", "tags": "001010011000010001111111000001010000111000110110110101100110010001101110211221221112112121212112221212111221111211212211222211222212122112121221111111111111111111111111111111", "positions_angstrom": [[4.132, 8.754, 5.722], [2.688, 8.373, 5.02], [8.279, 9.625, 12.507], [7.721, 10.191, 6.083], [3.84, 2.694, 10.052], [3.812, 10.216, 6.33], [1.936, 1.716, 5.84], [6.241, 1.785, 10.047], [3.609, 8.007, 9.335], [5.612, 3.394, 6.434], [0.353, 2.418, 7.93], [10.269, 0.332, 6.436], [8.254, 7.881, 8.257], [0.991, 3.957, 11.887], [8.756, 3.938, 7.692], [3.432, 5.638, 8.14], [9.342, 2.672, 8.524], [3.815, 8.398, 11.873], [1.313, 7.556, 13.668], [5.728, 4.433, 10.348], [3.991, 9.108, 10.444], [5.576, 9.628, 10.251], [7.781, 0.195, 11.388], [1.549, 6.389, 9.875], [0.407, 1.832, 6.392], [3.043, 1.366, 8.11], [9.001, 9.326, 8.24], [4.945, 4.82, 6.01], [0.233, 7.231, 5.342], [7.58, 10.014, 13.909], [9.237, 6.753, 5.78], [3.247, 6.578, 20.003], [8.638, 3.799, 6.066], [2.546, 6.866, 8.765], [3.883, 5.871, 6.585], [1.753, 7.31, 5.867], [10.304, 7.938, 13.338], [4.497, 1.096, 13.652], [3.175, 0.017, 10.324], [9.83, 2.774, 5.565], [2.514, 5.866, 5.69], [5.71, 3.415, 8.038], [1.372, 1.823, 10.363], [8.889, 6.856, 18.471], [7.04, 8.724, 5.864], [5.424, 0.634, 12.358], [9.516, 2.963, 10.101], [8.46, 1.379, 8.046], [5.346, 3.074, 9.574], [9.443, 7.811, 14.714], [4.424, 7.41, 6.61], [8.34, 6.976, 11.337], [5.634, 8.903, 5.06], [6.114, 4.891, 11.84], [0.248, 2.702, 11.181], [9.16, 6.843, 7.403], [8.917, 5.226, 5.352], [2.802, 1.47, 9.709], [8.215, 7.319, 9.776], [3.354, 1.25, 6.541], [6.888, 8.104, 7.386], [9.779, 6.904, 12.114], [7.098, 3.296, 5.769], [4.581, 2.198, 6.03], [8.854, 0.055, 7.196], [8.464, 5.275, 18.47], [2.498, 4.927, 14.289], [1.863, 7.658, 7.487], [0.769, 1.422, 18.614], [9.873, 9.393, 12.653], [6.208, 0.45, 10.937], [8.114, 7.74, 5.117], [9.302, 1.508, 25.777], [6.522, 1.273, 19.439], [7.639, 1.076, 17.851], [6.493, 1.506, 25.827], [9.303, 5.01, 25.775], [5.392, 1.54, 21.349], [1.563, 3.257, 24.016], [4.058, 8.506, 25.778], [8.088, 8.495, 22.227], [5.464, 9.917, 19.758], [6.818, 8.625, 20.568], [0.097, 10.255, 25.404], [4.942, 1.906, 18.433], [4.321, 3.157, 21.778], [4.053, 1.513, 25.773], [5.836, 9.228, 16.256], [7.93, 1.508, 24.304], [8.035, 10.245, 20.185], [4.094, 6.756, 23.818], [3.87, 5.272, 16.786], [9.309, 8.509, 25.778], [7.768, 3.023, 20.1], [2.756, 0.011, 20.139], [4.05, 5.01, 25.779], [6.492, 5.006, 25.828], [4.088, 3.264, 23.818], [3.704, 3.659, 17.974], [5.347, 6.757, 25.404], [6.886, 4.941, 19.981], [2.682, 5.008, 24.302], [9.195, 3.103, 21.634], [9.579, 7.01, 21.74], [4.341, 6.782, 21.654], [6.813, 3.257, 24.014], [0.1, 6.757, 25.4], [5.446, 8.592, 21.987], [10.525, 8.789, 21.417], [2.984, 8.363, 17.391], [2.962, 5.005, 22.147], [9.339, 3.256, 23.82], [1.878, 4.976, 20.292], [1.588, 1.699, 20.292], [7.93, 5.008, 24.304], [4.137, 10.263, 21.584], [9.342, 10.256, 23.82], [1.243, 5.008, 25.825], [0.031, 1.296, 21.49], [9.274, 10.309, 21.742], [1.243, 1.506, 25.831], [6.499, 8.509, 25.83], [6.816, 10.256, 24.012], [5.342, 3.258, 25.402], [7.561, 3.62, 15.646], [2.995, 8.449, 22.058], [6.818, 6.758, 24.017], [5.35, 10.256, 25.402], [1.566, 10.258, 24.016], [4.093, 10.254, 23.821], [8.123, 1.51, 22.278], [9.343, 6.759, 23.818], [3.128, 3.19, 20.102], [2.685, 8.508, 24.304], [2.679, 1.508, 24.305], [2.932, 1.535, 22.217], [0.532, 6.347, 20.661], [1.569, 6.759, 24.01], [8.478, 5.055, 21.937], [0.093, 3.256, 25.404], [1.879, 4.625, 18.36], [7.934, 8.508, 24.305], [1.249, 8.506, 25.827], [5.938, 6.86, 20.119], [7.775, 7.591, 17.549], [6.402, 3.644, 12.801], [10.424, 4.488, 15.768], [8.244, 9.779, 16.286], [7.555, 5.659, 11.759], [9.429, 2.814, 17.42], [1.659, 8.421, 19.467], [5.538, 4.767, 21.568], [3.474, 2.284, 13.336], [4.966, 5.794, 12.536], [3.154, 2.605, 16.423], [2.395, 6.0, 11.996], [9.583, 1.347, 15.582], [10.091, 1.977, 12.487], [10.353, 7.286, 17.975], [4.052, 0.241, 16.74], [0.444, 3.583, 20.732], [8.242, 5.781, 15.478], [5.56, 4.512, 18.706], [1.258, 2.804, 14.225], [5.545, 1.622, 14.794], [3.816, 10.268, 14.299], [5.356, 8.344, 13.709], [7.931, 2.088, 13.808], [5.941, 6.47, 15.246], [8.508, 7.299, 20.022], [1.602, 6.232, 16.071], [5.146, 7.16, 17.523], [7.548, 8.196, 12.134], [4.815, 4.142, 14.72]]}, "run_times": ["melt and quench of 2 cells with the learned potential PET-MAD, 64 runs (174 atoms): 2,699 to 5,147 s each on 4 vCPUs (AMD EPYC, Intel Xeon).", "r²SCAN relaxation, 128 runs (174 atoms): 419 to 4,135 s each on 16 vCPUs (AMD EPYC, Intel Xeon).", "a step, with no result as it stopped with an error, 8 runs: 7 to 9 s each on 16 vCPUs (AMD EPYC, Intel Xeon)."]}